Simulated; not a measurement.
{"formula": "C16H8Ag2F6N2O4", "space_group": "C2/c", "property": "Bader charges", "method": {"name": "r²SCAN+rVV10, with Bader's analysis of the density", "program": "our DFT code", "known_error": "In our tests on over 100 crystals, our DFT code's and VASP's mean charges of an element differed by 0.01 e in the median, and by about 0.3 e at most, in perchlorates, where our DFT code's match a calculation with all the electrons."}, "notes": ["Sites are numbered by element in the order of the structure's list, and are given only where an element's atoms differ by 0.05 e or more.", "A Bader charge is not an oxidation state: in a salt it's usually smaller, and in an alloy it also counts how the atoms share the space.", "Our own script averages the atoms' charges, and gives any maximum of the density on a bond between two like atoms of a non-metal or metalloid to those atoms.", "The remaining notes are on the crystal's structure and ground state.", "r²SCAN+rVV10 puts Cu's and Ag's filled d levels too high, so such a compound's gap is typically 0.6 to 1.1 eV too narrow, and can close."], "structure": {"cell": {"a": 23.949, "b": 5.821, "c": 15.426, "beta": 130.68}, "sites": [["Ag", "8f", 0.1755, 0.2029, 0.1814], ["C", "8f", 0.0102, 0.3072, 0.0587], ["C", "8f", 0.0175, 0.1085, 0.1183], ["C", "8f", 0.0424, 0.0231, 0.3994], ["C", "8f", 0.0604, 0.4192, 0.5186], ["C", "8f", 0.1121, 0.1316, 0.4765], ["C", "8f", 0.1209, 0.3257, 0.5342], ["C", "8f", 0.151, 0.4096, 0.845], ["C", "8f", 0.1967, 0.2976, 0.8174], ["O", "8f", 0.1914, 0.0861, 0.8074], ["O", "8f", 0.2341, 0.4351, 0.8105], ["N", "8f", 0.0688, 0.3897, 0.0751], ["H", "8f", 0.0371, 0.1298, 0.8546], ["H", "8f", 0.0714, 0.0293, 0.1782], ["H", "8f", 0.1585, 0.0628, 0.488], ["H", "8f", 0.1738, 0.4119, 0.592], ["F", "8f", 0.0785, 0.3612, 0.7628], ["F", "8f", 0.1577, 0.3625, 0.3549], ["F", "8f", 0.1718, 0.3251, 0.9436]], "relaxed_in": "r²SCAN+rVV10", "starting_structure": "a measured one from the Crystallography Open Database"}, "values": {"mean_charges_e": {"Ag": 0.7, "C": 0.59, "O": -1.24, "N": -1.27, "H": 0.1, "F": -0.68}, "charges_of_unlike_sites_e": {"C1": 0.54, "C2": -0.02, "C3": -0.02, "C4": 0.53, "C5": -0.02, "C6": -0.02, "C7": 1.85, "C8": 1.85}, "mean_basin_volumes_Å3": {"Ag": 20.2, "C": 8.6, "O": 15.3, "N": 12.4, "H": 5.6, "F": 14.7}}, "ground_state": {"method": "r²SCAN+rVV10", "program": "our DFT code", "energy_above_hull_meV_per_atom": 271, "magnetic_order": "none"}, "notes_on_the_results": {"notes": ["The basins leave out 2% of the cell, where the density is under 0.001 electrons per bohr³.", "The remaining notes are on the crystal's structure and ground state.", "Its volume ends 5% smaller than in the measured structure from which it began. The calculation leaves out thermal and zero-point expansion."]}, "run_times": {"this_property": ["Our DFT code, r²SCAN+rVV10 single point with Bader charges (76 atoms, 54 k-points): 55 s on 16 vCPUs (AMD EPYC)."]}}